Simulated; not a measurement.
{"formula": "ScInTe3", "space_group": "Cmc2_1", "property": "Raman spectrum", "method": {"name": "harmonic modes at Γ, from force constants by displacements in r²SCAN+rVV10, and Born charges and Raman tensors by perturbation theory in r²SCAN, with Placzek's formula for a powder's areas at 532 nm and 300 K, off resonance", "program": "The DFT code, with our own scripts for the modes, their symmetries and their areas", "known_error": "In our tests on 40 insulators, half of 110 measured Raman lines were met within 1.4%, and nine in ten within 7%; the line of largest area was the one that is measured strongest in 8 of 10 crystals (whose spectra we took from memory), and no efficiency was set against a measured one."}, "notes": ["Strongest means of largest area. Widths aren't calculated, and a narrow line may stand taller.", "Only a few kinds of bond are examined in naming a mode's motion, so it may also stretch others.", "The values leave out spin–orbit coupling.", "The remaining notes are on the crystal's structure and ground state.", "Without spin–orbit coupling, a narrow gap in r²SCAN+rVV10 of a compound of Sb, Te, Hg or Tl can be too wide as well as too narrow.", "With spin–orbit coupling a gap in r²SCAN+rVV10 is usually too narrow, so it needn't be nearer the real one than the gap without."], "caution": "Some of these results are doubtful; see the notes after them.", "values": {"lines_allowed_by_symmetry": 27, "strongest_line_cm-1": 119, "strongest_line_percent_of_area": 35, "strongest_line_efficiency_1e-9_per_cm_per_sr": 10000, "total_efficiency_1e-9_per_cm_per_sr": 30000, "lines": [{"frequency_cm-1": 33, "symmetry": "A2", "area_percent_of_strongest": null, "kinetic_energy_and_motion": "Te 55%, In 43%"}, {"frequency_cm-1": 37, "symmetry": "A1", "area_percent_of_strongest": null, "kinetic_energy_and_motion": "Te 58%, In 42%"}, {"frequency_cm-1": 37, "symmetry": "B2", "area_percent_of_strongest": null, "kinetic_energy_and_motion": "Te 67%, In 30%"}, {"frequency_cm-1": 47, "symmetry": "B1", "area_percent_of_strongest": null, "kinetic_energy_and_motion": "Te 62%, In 31%"}, {"frequency_cm-1": 48, "symmetry": "A2", "area_percent_of_strongest": null, "kinetic_energy_and_motion": "Te 77%"}, {"frequency_cm-1": 56, "symmetry": "B2", "area_percent_of_strongest": 3, "kinetic_energy_and_motion": "Te 63%, In 28%"}, {"frequency_cm-1": 61, "symmetry": "A1", "area_percent_of_strongest": 32, "kinetic_energy_and_motion": "Te 86%"}, {"frequency_cm-1": 78, "symmetry": "A1", "area_percent_of_strongest": 50, "kinetic_energy_and_motion": "Te 82%"}, {"frequency_cm-1": 81, "symmetry": "B2", "area_percent_of_strongest": "<1", "kinetic_energy_and_motion": "Te 95%"}, {"frequency_cm-1": 86, "symmetry": "A2", "area_percent_of_strongest": "<1", "kinetic_energy_and_motion": "Te 99%"}, {"frequency_cm-1": 86, "symmetry": "B1", "area_percent_of_strongest": 31, "kinetic_energy_and_motion": "Te 99%"}, {"frequency_cm-1": 101, "symmetry": "A1", "area_percent_of_strongest": 14, "kinetic_energy_and_motion": "Te 81%"}, {"frequency_cm-1": 119, "symmetry": "A1", "area_percent_of_strongest": 100, "kinetic_energy_and_motion": "Te 88%"}, {"frequency_cm-1": 122, "symmetry": "B2", "area_percent_of_strongest": 3, "kinetic_energy_and_motion": "Te 86%"}, {"frequency_cm-1": 127, "symmetry": "B2", "area_percent_of_strongest": "<1", "kinetic_energy_and_motion": "Te 95%"}, {"frequency_cm-1": 154, "symmetry": "B2", "area_percent_of_strongest": "<1", "kinetic_energy_and_motion": "Te 47%, In 45%; stretches In–Te"}, {"frequency_cm-1": 154, "symmetry": "A1", "area_percent_of_strongest": 8, "kinetic_energy_and_motion": "Te 49%, In 40%; stretches In–Te"}, {"frequency_cm-1": 154, "symmetry": "B1", "area_percent_of_strongest": 3, "kinetic_energy_and_motion": "Te 52%, In 48%; stretches In–Te"}, {"frequency_cm-1": 155, "symmetry": "A2", "area_percent_of_strongest": "<1", "kinetic_energy_and_motion": "Te 52%, In 48%; stretches In–Te"}, {"frequency_cm-1": 173, "symmetry": "A2", "area_percent_of_strongest": "<1", "kinetic_energy_and_motion": "Sc 83%, Te 17%; stretches Sc–Te"}, {"frequency_cm-1": 175, "symmetry": "B1", "area_percent_of_strongest": 9, "kinetic_energy_and_motion": "Sc 84%, Te 16%; stretches Sc–Te"}, {"frequency_cm-1": 177, "symmetry": "A1", "area_percent_of_strongest": 15, "kinetic_energy_and_motion": "Te 38%, Sc 36%, In 26%; stretches Sc–Te and In–Te"}, {"frequency_cm-1": 184, "symmetry": "B2", "area_percent_of_strongest": 1, "kinetic_energy_and_motion": "Te 47%, In 41%; stretches In–Te"}, {"frequency_cm-1": 197, "symmetry": "A1", "area_percent_of_strongest": 9, "kinetic_energy_and_motion": "In 36%, Te 32%, Sc 32%; stretches Sc–Te and In–Te"}, {"frequency_cm-1": 213, "symmetry": "B2", "area_percent_of_strongest": 2, "kinetic_energy_and_motion": "Sc 73%, In 15%; stretches Sc–Te"}, {"frequency_cm-1": 225, "symmetry": "B2", "area_percent_of_strongest": 1, "kinetic_energy_and_motion": "Sc 78%, Te 16%; stretches Sc–Te"}, {"frequency_cm-1": 234, "symmetry": "A1", "area_percent_of_strongest": 4, "kinetic_energy_and_motion": "Sc 80%; stretches Sc–Te"}], "optical_modes_by_where_symmetry_allows_them": {"Raman": "5A2", "Raman and infrared": "9A1 + 4B1 + 9B2"}, "mean_electronic_permittivity": 9.65}, "structure": {"cell": {"a": 4.281, "b": 21.829, "c": 7.065}, "sites": [["Sc", "4a", 0, 0.1675, 0], ["In", "4a", 0, 0.3809, 0.0804], ["Te", "4a", 0, 0.0582, 0.7542], ["Te", "4a", 0, 0.2683, 0.2816], ["Te", "4a", 0, 0.3964, 0.695]], "relaxed_in": "r²SCAN+rVV10", "starting_structure": "a calculated one from the Alexandria database"}, "ground_state": {"method": "r²SCAN+rVV10", "program": "dft", "energy_above_hull_meV_per_atom": 18, "magnetic_order": "none"}, "notes_on_the_results": {"notes": ["Its lines under 50 cm⁻¹ aren't counted among the strongest, in the shares or in the efficiencies. They lie close to the laser's own line, and their areas go nearly as the inverse square of an unsure frequency. As calculated, and in percent of the strongest line above 50 cm⁻¹, those areas are 13 at 33, 17 at 37, 6 at 37, 18 at 47 and 1 at 48 cm⁻¹.", "In the vibration at 119 cm⁻¹, with the largest move of an atom taken as 0.1 Å, the first-order changes of length include +0.04 to +0.13 Å for In–Te (2.74 to 2.84 Å long, and changing most at 2.84) and −0.04 to +0.01 Å for Sc–Te (2.90 to 2.99 Å long, and changing most at 2.99).", "For the three strongest lines above 50 cm⁻¹, the sites with at least 15% of the kinetic energy are: Te2 (43%), Te3 (22%) and Te1 (22%) in the A1 line at 119 cm⁻¹; Te1 (69%) in the A1 line at 78 cm⁻¹; Te3 (76%) in the A1 line at 61 cm⁻¹. An element's sites are numbered in the structure's order.", "With a least direct gap of only 0.85 eV in r²SCAN+rVV10, the Raman strengths are rough, and in our test a gap of 1.2 eV gave ZnO the wrong strongest line. They grow fast as a gap narrows, so any error in the gap shows in them, and a laser of 2.33 eV that is near the real gap, or above it, gives other strengths, by resonance.", "Polar modes are given at their transverse frequencies, with only the Raman area that is scattered within about 15 cm⁻¹ of those. Their longitudinal and oblique waves scatter at other frequencies, up to 241 cm⁻¹, and are left out of the lines, the total and the shares.", "A separate calculation of its harmonic spectrum, by frozen waves, found no imaginary mode at its own wavevectors."]}, "run_times": {"this_property": ["r²SCAN+rVV10 finite-difference Γ-point phonons with their ground state (10 atoms, 60 k-points): 2.7 min on 16 vCPUs (Intel Xeon).", "r²SCAN DFPT permittivity and Born charges with their ground state (10 atoms, 60 k-points, 630-point k-mesh for the density and further k-points of its own for the field's response): 88 s on 16 vCPUs (AMD EPYC).", "r²SCAN DFPT Raman tensors and χ⁽²⁾ with their ground state (10 atoms, 36 k-points, 288-point k-mesh for the density and further k-points of its own for the field's response): 20 min on 16 vCPUs (AMD EPYC).", "Together these used 6.4 vCPU-hours."]}}